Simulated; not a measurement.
{"formula": "SrCu2Zn2", "space_group": "I4/mmm", "property": "orbital make-up of the electronic states", "method": {"name": "r²SCAN, with Löwdin's projections of the states", "program": "our DFT code", "known_error": "In our tests on 61 crystals, our DFT code and VASP agreed within 0.05 eV on a centre and 1 point on a share nine times in ten, but another choice of orbitals often changes a share by 10 to 60% of itself, and typically moves a centre by 0.1 eV, or by 0.3 for an early metal's d and 0.7 for a metal's p."}, "notes": ["Our DFT code projects the states on free atoms' orbitals, made orthogonal by Löwdin's method, and our own script averages over energy, so counts and shares are approximate.", "A shell's centre is the mean energy of the middle 80% of its filled states, over all its element's atoms, and its marks are the means around their 10% and 90% points. Its count includes its share of the bonds, so a formally empty shell has one too.", "In our tests against measurement (in arXiv:1505.05245 and arXiv:2007.11150), r²SCAN put the d states of Zn and Cd 1.6 to 3.2 eV too high.", "Energies are from the Fermi level, and states are counted down to −12 eV, or −17 for Zn 3d. A shell may have gaps between its marks, so its centre is a mean and needn't be a level. Weight in a distant band can pull a mark far out, and the centre too.", "Densities of states are of both spins, and are converged to about 5%, except beside narrow peaks and in dips. Those at the Fermi level are averaged over about 0.1 eV, so beside a steep edge they take in its tail.", "The empty d shell of Sr is projected on for the shares, and not for the counts.", "The d shell of Sr is wide enough to take in part of the neighbours' states, so its weight at the Fermi level can be too high."], "caution": "Some of these results are doubtful; see the notes after them.", "structure": {"cell": {"a": 4.239, "c": 10.375}, "sites": [["Sr", "2a", 0, 0, 0], ["Cu", "4e", 0, 0, 0.3803], ["Zn", "4d", 0, 0.5, 0.25]], "relaxed_in": "r²SCAN", "starting_structure": "a calculated one from the Open Quantum Materials Database"}, "values": {"filled_shells": {"Cu 3d": {"electrons_per_atom": 9.8, "centre_eV": -3.09, "lower_mark_eV": -3.7, "upper_mark_eV": -2.5}, "Zn 3d": {"electrons_per_atom": 10.0, "centre_eV": -7.44, "lower_mark_eV": -7.7, "upper_mark_eV": -7.2}}, "states_at_the_fermi_level_per_eV_per_atom": 0.49, "mean_states_per_eV_per_atom_in_ranges_from_the_fermi_level": {"−1.5 to 0 eV": 0.34, "−0.3 to 0 eV": 0.4, "0 to 0.3 eV": 0.52, "0 to 1.5 eV": 0.47}, "shares_at_the_fermi_level_percent": {"Sr 4d": 32, "Cu 3d": 6, "the rest": 62}, "states_at_the_fermi_level_per_eV_per_atom_of_its_element": {"Sr 4d": 0.77, "Cu 3d": 0.073, "Zn 3d": 0.006}}, "ground_state": {"method": "r²SCAN", "program": "our DFT code", "energy_above_hull_meV_per_atom": 65, "magnetic_order": "none"}, "notes_on_the_results": {"notes": ["Within 1.5 eV of the Fermi level the density of states, per eV and atom and averaged over about 0.1 eV, is highest (0.56) at +0.50 eV. Within 1.5 eV of the Fermi level it is lowest (0.25) at −1.00 eV.", "The rest of the states lies in shells that aren't named, such as most elements' outer s, or in no orbital, as between the atoms. At the Fermi level it is so large that the named shells are a poor description. Most metals' empty p shells aren't projected on, so their neighbours' counts and shares take in part of that weight."]}, "run_times": {"this_property": ["Our DFT code, r²SCAN single point with density of states, 2 runs (5 atoms, 9×9×9 k-mesh, 17×17×17 k-mesh for the density of states): 32 to 70 s each on 4 vCPUs.", "Of these, the runs added for the analysis of the shells (methods run: r²SCAN) used 2.1 vCPU-minutes.", "Of these, the runs added for the analysis of the Fermi level (methods run: r²SCAN) used 4.7 vCPU-minutes.", "A calculation may also rest on runs that weren't added for it."]}}